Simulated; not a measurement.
{"material": "amorphous Mg₀.₆Ga₀.₄O₁.₂ on GaSb", "family": "amorphous insulators on silicon, germanium and other cubic channels", "design": {"channel": "GaSb", "host": "Mg", "guest": "Ga", "share": 0.4, "nitrogen": 0}, "what": "one periodic stack of amorphous Mg₀.₆Ga₀.₄O₁.₂ and GaSb(001), with two interfaces", "formula": "Ga84Mg54O120Sb40", "method": "A stack is periodic, with two abrupt interfaces on GaSb(001), and has no native oxide, interlayer, hydrogen or fixed charge. Both of the channel's faces end in Ga. The insulator has just enough extra anions to take the electrons of the faces' cut bonds. The insulator was melted and quenched between the faces by the learned potential PET-MAD, with every mass set to 25 u, under restraints that keep the channel whole, its back bonds free of anions, the anions apart and the film unpolarised. Then r²SCAN relaxed it for up to about eight steps at one k-point, with the channel's inner planes held, and lined up the two sides by the potentials at their atoms. The insulator's edges are medians over 6 cells of the glass alone, which PET-MAD quenched and r²SCAN relaxed. They are from PBE0 with 1/ε∞ of exact exchange, in one snapshot of PET-MAD's zero-point and 300 K vibrations. The channel's edges are HSE06's at r²SCAN's lattice, with the valence edge raised as spin–orbit coupling raises r²SCAN's. The code is our DFT code, but for the channel's lattice and spin–orbit shift and the glass's ε∞, which are VASP's.", "check_against_measurements": {"summary": "This method failed its check, against internal photoemission from one group on 12 channels and photoemission from seven groups on silicon. Between channels, a change in the insulator's conduction edge over the channel's valence edge was 0.68 eV off (root mean square), where 0.5 was allowed and predicting no change gives 0.70. A change of insulator was 0.69 eV off for electrons, against 0.64, and 0.87 for holes, against 0.92. Without silica, both were about twice as far off as predicting no change. Against internal photoemission, the conduction edges of insulators other than silica lay 0.5 eV too low on silicon, on average, and 0.5 eV too high on germanium. Barriers for holes were 0.7 eV too high on average, and Al₂O₃'s and HfO₂'s on silicon 0.9 to 2.3 eV too high. Nine of the alloy channels weren't compared, SiGe among them. The channel's gap, which the barrier for electrons subtracts, is unchecked, as are the density, the permittivity and the bonds.", "properties": {}}, "caveats": ["The potential feels no long-range field, and it sets where the ions near the interface end up, and so the interface's dipole. Melting eight pairs again in r²SCAN moved their mean barriers by up to 0.7 eV, and the standard errors leave that out.", "A stack has a gap if r²SCAN gives it over 0.3 eV at its one k-point. The others are averaged in, and the mean is unsound if they are the majority.", "By our own rule, a cell is partly crystallised if its cations' strongest Bragg peak is over half a perfect crystal's. Glassy ones have 0.15 to 0.4 of it, and some lie between.", "The hybrid's gaps of these glasses can miss those of real films by about 2 eV either way. Silica's is 9.9 eV against a measured 8.9 (Afanas'ev and Stesmans, 2000)."], "this_stack": {"electron_barrier_ev": 0.903, "hole_barrier_ev": 3.896, "r2scan_gap_at_one_k_point_ev": 0.969}, "mean_of_all_stacks": {"electron_barrier_ev": 0.905, "hole_barrier_ev": 3.893, "percent_with_a_gap": 100.0}, "partly_crystallised": false, "strongest_bragg_peak_of_the_cations": 0.182, "mean_atom_of_the_channel_faces": {"bonds_to_insulator_anions": 2.0, "bonds_to_insulator_cations": 0.312, "bonds_along_the_face": 0.0, "share_with_under_four_bonds": 0.0}, "largest_force_left_ev_angstrom": 0.105, "quench_ps": 14.1, "structure_from_learned_potential": {"lattice_angstrom": [[12.272, 0.0, 0.0], [0.0, 12.272, 0.0], [0.0, 0.0, 35.2]], "sites_fractional": [["Ga", 0.9905, 0.9606, 0.438], ["Ga", 0.2745, 0.272, 0.4383], ["Ga", 0.0142, 0.5434, 0.4401], ["Ga", 0.2428, 0.7273, 0.4358], ["Ga", 0.5306, 0.0281, 0.432], ["Ga", 0.7308, 0.2172, 0.4449], ["Ga", 0.483, 0.4685, 0.4385], ["Ga", 0.779, 0.765, 0.4395], ["Sb", 0.1197, 0.3802, 0.3994], ["Sb", 0.3814, 0.1358, 0.3907], ["Sb", 0.1372, 0.8732, 0.3908], ["Sb", 0.3831, 0.6182, 0.3939], ["Sb", 0.6328, 0.366, 0.397], ["Sb", 0.8791, 0.1187, 0.3996], ["Sb", 0.6351, 0.8742, 0.395], ["Sb", 0.8722, 0.6263, 0.3913], ["Ga", 0.0005, 0.2511, 0.3528], ["Ga", 0.2551, 0.0059, 0.349], ["Ga", 0.0032, 0.752, 0.349], ["Ga", 0.2479, 0.4984, 0.3512], ["Ga", 0.505, 0.2563, 0.3482], ["Ga", 0.7543, 0.0012, 0.3504], ["Ga", 0.5026, 0.7518, 0.3507], ["Ga", 0.7482, 0.4969, 0.35], ["Sb", 0.125, 0.125, 0.3051], ["Sb", 0.375, 0.375, 0.3051], ["Sb", 0.125, 0.625, 0.3051], ["Sb", 0.375, 0.875, 0.3051], ["Sb", 0.625, 0.125, 0.3051], ["Sb", 0.875, 0.375, 0.3051], ["Sb", 0.625, 0.625, 0.3051], ["Sb", 0.875, 0.875, 0.3051], ["Ga", 0.0, 0.0, 0.2615], ["Ga", 0.25, 0.25, 0.2615], ["Ga", 0.0, 0.5, 0.2615], ["Ga", 0.25, 0.75, 0.2615], ["Ga", 0.5, 0.0, 0.2615], ["Ga", 0.75, 0.25, 0.2615], ["Ga", 0.5, 0.5, 0.2615], ["Ga", 0.75, 0.75, 0.2615], ["Sb", 0.125, 0.375, 0.2179], ["Sb", 0.375, 0.125, 0.2179], ["Sb", 0.125, 0.875, 0.2179], ["Sb", 0.375, 0.625, 0.2179], ["Sb", 0.625, 0.375, 0.2179], ["Sb", 0.875, 0.125, 0.2179], ["Sb", 0.625, 0.875, 0.2179], ["Sb", 0.875, 0.625, 0.2179], ["Ga", 0.0, 0.25, 0.1743], ["Ga", 0.25, 0.0, 0.1743], ["Ga", 0.0, 0.75, 0.1743], ["Ga", 0.25, 0.5, 0.1743], ["Ga", 0.5, 0.25, 0.1743], ["Ga", 0.75, 0.0, 0.1743], ["Ga", 0.5, 0.75, 0.1743], ["Ga", 0.75, 0.5, 0.1743], ["Sb", 0.125, 0.125, 0.1307], ["Sb", 0.375, 0.375, 0.1307], ["Sb", 0.125, 0.625, 0.1307], ["Sb", 0.375, 0.875, 0.1307], ["Sb", 0.625, 0.125, 0.1307], ["Sb", 0.875, 0.375, 0.1307], ["Sb", 0.625, 0.625, 0.1307], ["Sb", 0.875, 0.875, 0.1307], ["Ga", 0.0054, 0.994, 0.0875], ["Ga", 0.2492, 0.247, 0.0872], ["Ga", 0.0027, 0.4947, 0.0821], ["Ga", 0.2553, 0.7452, 0.0876], ["Ga", 0.5043, 0.997, 0.087], ["Ga", 0.7521, 0.2497, 0.0875], ["Ga", 0.5026, 0.4991, 0.089], ["Ga", 0.7625, 0.7362, 0.0867], ["Sb", 0.1259, 0.355, 0.0389], ["Sb", 0.3701, 0.1174, 0.0436], ["Sb", 0.1268, 0.8615, 0.0447], ["Sb", 0.3911, 0.6287, 0.0451], ["Sb", 0.6231, 0.3763, 0.0446], ["Sb", 0.8795, 0.1235, 0.0466], ["Sb", 0.6379, 0.8687, 0.048], ["Sb", 0.8769, 0.6186, 0.0344], ["Ga", 0.022, 0.1925, 0.9954], ["Ga", 0.2317, 0.0008, 0.0018], ["Ga", 0.9847, 0.7781, 0.9938], ["Ga", 0.27, 0.4897, 0.0081], ["Ga", 0.4677, 0.2724, 0.006], ["Ga", 0.7883, 0.9678, 0.007], ["Ga", 0.5397, 0.734, 0.0018], ["Ga", 0.7009, 0.5252, 0.9949], ["Mg", 0.7135, 0.5343, 0.7455], ["O", 0.2888, 0.7741, 0.4818], ["Ga", 0.4005, 0.1145, 0.7829], ["O", 0.4588, 0.4188, 0.8306], ["Mg", 0.8164, 0.733, 0.605], ["Ga", 0.3412, 0.2853, 0.7391], ["Mg", 0.5208, 0.766, 0.8515], ["Ga", 0.3191, 0.596, 0.644], ["Mg", 0.6107, 0.9465, 0.7895], ["O", 0.4482, 0.9557, 0.6025], ["Ga", 0.538, 0.0035, 0.5596], ["Ga", 0.914, 0.2516, 0.6227], ["O", 0.6327, 0.6216, 0.7091], ["O", 0.5017, 0.5057, 0.4896], ["O", 0.3189, 0.3488, 0.5412], ["O", 0.6673, 0.7463, 0.8334], ["O", 0.0253, 0.5933, 0.6724], ["Mg", 0.8373, 0.3517, 0.526], ["O", 0.521, 0.6676, 0.8989], ["O", 0.2236, 0.7131, 0.6354], ["O", 0.5994, 0.8761, 0.6833], ["O", 0.5879, 0.472, 0.6483], ["O", 0.4909, 0.0095, 0.7577], ["O", 0.7842, 0.2586, 0.6448], ["O", 0.9215, 0.9538, 0.9008], ["O", 0.7609, 0.2483, 0.4955], ["Ga", 0.298, 0.9111, 0.5748], ["O", 0.2844, 0.1461, 0.7464], ["O", 0.0613, 0.7275, 0.8542], ["O", 0.9174, 0.9684, 0.5752], ["O", 0.7068, 0.0089, 0.8296], ["O", 0.2528, 0.2009, 0.485], ["O", 0.9775, 0.4978, 0.8444], ["O", 0.4798, 0.8048, 0.9604], ["O", 0.8921, 0.945, 0.7335], ["O", 0.2794, 0.3171, 0.8759], ["Ga", 0.361, 0.0334, 0.6423], ["Mg", 0.4728, 0.5883, 0.7775], ["Ga", 0.1595, 0.1507, 0.6134], ["O", 0.0909, 0.0378, 0.7365], ["Mg", 0.968, 0.1135, 0.5636], ["O", 0.2256, 0.4713, 0.6406], ["O", 0.4337, 0.4497, 0.9036], ["O", 0.247, 0.0229, 0.6074], ["O", 0.4333, 0.3071, 0.6179], ["O", 0.3908, 0.4015, 0.9854], ["Ga", 0.4596, 0.6838, 0.5806], ["O", 0.0828, 0.5333, 0.5825], ["O", 0.5785, 0.643, 0.5526], ["Mg", 0.5647, 0.8558, 0.63], ["O", 0.3015, 1.0, 0.798], ["O", 0.1013, 0.3952, 0.7103], ["Mg", 0.5911, 0.7663, 0.7239], ["O", 0.6746, 0.0646, 0.5641], ["Mg", 0.9862, 0.8214, 0.5599], ["Ga", 0.5924, 0.1633, 0.9209], ["O", 0.8425, 0.3803, 0.9101], ["O", 0.527, 0.2606, 0.9557], ["O", 0.8288, 0.4651, 0.7068], ["Mg", 0.6707, 0.7788, 0.5411], ["Ga", 0.3282, 0.6698, 0.7265], ["Mg", 0.3761, 0.101, 0.4976], ["O", 0.166, 0.5756, 0.9871], ["Mg", 0.6738, 0.6316, 0.9175], ["O", 0.1916, 0.7275, 0.7144], ["O", 0.2554, 0.8026, 0.8185], ["Mg", 0.5142, 0.4605, 0.7037], ["O", 0.783, 0.6272, 0.644], ["Mg", 0.1825, 0.4701, 0.7512], ["O", 0.3879, 0.5459, 0.5983], ["Mg", 0.8462, 0.8098, 0.7707], ["Mg", 0.0408, 0.3763, 0.5816], ["Ga", 0.5031, 0.4399, 0.6079], ["O", 0.442, 0.747, 0.7483], ["Ga", 0.1438, 0.6431, 0.9427], ["Mg", 0.5394, 0.0091, 0.7045], ["O", 0.9131, 0.2716, 0.5693], ["O", 0.6551, 0.5205, 0.8684], ["O", 0.7521, 0.4892, 0.525], ["Mg", 0.7681, 0.9784, 0.5969], ["O", 0.6231, 0.1182, 0.4601], ["O", 0.4889, 0.1397, 0.5359], ["Mg", 0.7469, 0.9303, 0.7035], ["O", 0.3093, 0.9848, 0.5277], ["Mg", 0.9283, 0.0066, 0.8393], ["O", 0.388, 0.5836, 0.6895], ["Ga", 0.6025, 0.5105, 0.5282], ["O", 0.2876, 0.9436, 0.9591], ["Mg", 0.4078, 0.8671, 0.5001], ["O", 0.7046, 0.9915, 0.9644], ["O", 0.6965, 0.85, 0.7545], ["O", 0.6148, 0.3112, 0.6998], ["Mg", 0.7799, 0.1366, 0.6785], ["O", 0.151, 0.8771, 0.5579], ["O", 0.262, 0.358, 0.7737], ["O", 0.7363, 0.1285, 0.906], ["O", 0.6814, 0.0787, 0.7164], ["Mg", 0.1599, 0.0677, 0.7883], ["Mg", 0.296, 0.6509, 0.8179], ["O", 0.2985, 0.9383, 0.6811], ["O", 0.1175, 0.1292, 0.5435], ["Ga", 0.0814, 0.5479, 0.5276], ["O", 0.3922, 0.1867, 0.8308], ["Mg", 0.875, 0.2297, 0.9101], ["O", 0.2848, 0.6413, 0.9212], ["O", 0.0703, 0.8899, 0.6754], ["O", 0.6933, 0.8371, 0.597], ["O", 0.4303, 0.9862, 0.4656], ["Ga", 0.103, 0.8273, 0.8169], ["O", 0.357, 0.3913, 0.4527], ["O", 0.6414, 0.467, 0.9471], ["Ga", 0.938, 0.4966, 0.7945], ["Ga", 0.0944, 0.582, 0.8574], ["O", 0.6509, 0.6588, 0.9766], ["O", 0.0365, 0.7494, 0.9442], ["Mg", 0.9228, 0.5071, 0.8988], ["O", 0.0911, 0.5363, 0.9085], ["Mg", 0.9633, 0.9399, 0.632], ["Mg", 0.3462, 0.4631, 0.5026], ["O", 0.8063, 0.5629, 0.7908], ["Mg", 0.4464, 0.3027, 0.8688], ["O", 0.6969, 0.8754, 0.9], ["Ga", 0.5055, 0.5367, 0.8638], ["Ga", 0.0337, 0.8964, 0.7255], ["Mg", 0.6492, 0.1465, 0.5162], ["Mg", 0.7589, 0.6186, 0.8414], ["Mg", 0.6936, 0.3931, 0.8981], ["O", 0.4761, 0.8905, 0.8218], ["O", 0.238, 0.1679, 0.6591], ["O", 0.0444, 0.7984, 0.7662], ["O", 0.9685, 0.7794, 0.6138], ["Ga", 0.089, 0.4555, 0.6636], ["O", 0.9542, 0.5378, 0.4922], ["O", 0.9271, 0.1214, 0.7908], ["O", 0.4495, 0.6385, 0.8289], ["O", 0.9098, 0.9072, 0.982], ["O", 0.8186, 0.9951, 0.6534], ["O", 0.0858, 0.3803, 0.5268], ["Ga", 0.9453, 0.0849, 0.7412], ["Mg", 0.6248, 0.6284, 0.6541], ["Ga", 0.9941, 0.234, 0.8213], ["Ga", 0.7843, 0.988, 0.9193], ["Ga", 0.1893, 0.2677, 0.5291], ["Mg", 0.2458, 0.4656, 0.5763], ["O", 0.1136, 0.076, 0.9837], ["O", 0.3504, 0.771, 0.5617], ["O", 0.2805, 0.0393, 0.8777], ["O", 0.0551, 0.5573, 0.7669], ["Mg", 0.3942, 0.8825, 0.7734], ["O", 0.2304, 0.5303, 0.8453], ["O", 0.9503, 0.1622, 0.9507], ["Mg", 0.447, 0.2748, 0.5615], ["O", 0.5026, 0.043, 0.9232], ["O", 0.5988, 0.2641, 0.8804], ["Mg", 0.9407, 0.777, 0.8913], ["Mg", 0.6161, 0.2037, 0.7409], ["Mg", 0.7109, 0.1638, 0.8457], ["O", 0.0666, 0.9422, 0.485], ["Mg", 0.8237, 0.2388, 0.7739], ["Mg", 0.0373, 0.7755, 0.4788], ["Ga", 0.2584, 0.178, 0.8561], ["Ga", 0.4019, 0.7325, 0.9226], ["O", 0.9438, 0.3442, 0.7836], ["Ga", 0.7361, 0.8695, 0.8484], ["O", 0.9068, 0.8383, 0.4529], ["Mg", 0.4985, 0.2537, 0.6672], ["Ga", 0.4996, 0.4148, 0.9481], ["O", 0.0617, 0.7045, 0.5274], ["Mg", 0.0685, 0.6596, 0.6196], ["O", 0.4737, 0.2411, 0.7621], ["Mg", 0.2193, 0.0743, 0.7033], ["O", 0.5535, 0.4005, 0.561], ["O", 0.503, 0.7102, 0.6292], ["O", 0.3837, 0.3445, 0.694], ["Mg", 0.5839, 0.9109, 0.939], ["O", 0.566, 0.4751, 0.7591], ["O", 0.0763, 0.9694, 0.8225], ["O", 0.8946, 0.1881, 0.8565], ["O", 0.8834, 0.2065, 0.7199], ["Mg", 0.7218, 0.3873, 0.6689], ["O", 0.238, 0.5595, 0.5274], ["Ga", 0.8709, 0.6015, 0.6838], ["O", 0.5437, 0.8794, 0.5309], ["O", 0.8342, 0.7191, 0.5497], ["O", 0.7312, 0.7008, 0.4835], ["O", 0.9901, 0.375, 0.6366], ["Mg", 0.5548, 0.3513, 0.7933], ["O", 0.9015, 0.703, 0.7224], ["O", 0.8335, 0.6468, 0.8937], ["O", 0.8744, 0.8496, 0.8287], ["O", 0.1799, 0.2903, 0.5945], ["Ga", 0.335, 0.9215, 0.8432], ["Ga", 0.1556, 0.993, 0.5226], ["Mg", 0.951, 0.3561, 0.7204], ["Ga", 0.0478, 0.6705, 0.7323], ["Mg", 0.2981, 0.3948, 0.8236], ["Ga", 0.2053, 0.823, 0.6706], ["O", 0.4676, 0.1008, 0.6683], ["Mg", 0.0036, 0.0088, 0.9479], ["O", 0.3874, 0.8562, 0.8907], ["O", 0.6814, 0.2454, 0.7935], ["O", 0.3037, 0.5798, 0.7671], ["Ga", 0.3615, 0.9887, 0.9191], ["O", 0.1104, 0.6573, 0.4495], ["Mg", 0.2244, 0.7233, 0.5297], ["O", 0.1369, 0.1941, 0.8245], ["Ga", 0.8283, 0.6162, 0.5118], ["Mg", 0.268, 0.4786, 0.8992], ["O", 0.0098, 0.1277, 0.6214], ["Mg", 0.2889, 0.3191, 0.6468]]}, "structure_after_r2scan": {"lattice_angstrom": [[12.272, 0.0, 0.0], [0.0, 12.272, 0.0], [0.0, 0.0, 35.2]], "sites_fractional": [["Ga", 0.9829, 0.9655, 0.4351], ["Ga", 0.2666, 0.2762, 0.436], ["Ga", 0.0061, 0.5462, 0.4371], ["Ga", 0.2357, 0.7291, 0.4333], ["Ga", 0.5221, 0.0318, 0.43], ["Ga", 0.7244, 0.2187, 0.4425], ["Ga", 0.4765, 0.4717, 0.4356], ["Ga", 0.771, 0.7706, 0.4362], ["Sb", 0.1137, 0.3832, 0.3982], ["Sb", 0.3767, 0.1409, 0.3893], ["Sb", 0.1327, 0.8768, 0.3895], ["Sb", 0.3786, 0.6207, 0.3924], ["Sb", 0.629, 0.3688, 0.3964], ["Sb", 0.8743, 0.1218, 0.3982], ["Sb", 0.6286, 0.8788, 0.3937], ["Sb", 0.8666, 0.6305, 0.3893], ["Ga", 0.9989, 0.2511, 0.3519], ["Ga", 0.2551, 0.0064, 0.3483], ["Ga", 0.0026, 0.7522, 0.3481], ["Ga", 0.2461, 0.4976, 0.3504], ["Ga", 0.5053, 0.2574, 0.3475], ["Ga", 0.7527, 0.0011, 0.3497], ["Ga", 0.5018, 0.7519, 0.3499], ["Ga", 0.7467, 0.496, 0.3492], ["Sb", 0.125, 0.125, 0.3051], ["Sb", 0.375, 0.375, 0.3051], ["Sb", 0.125, 0.625, 0.3051], ["Sb", 0.375, 0.875, 0.3051], ["Sb", 0.625, 0.125, 0.3051], ["Sb", 0.875, 0.375, 0.3051], ["Sb", 0.625, 0.625, 0.3051], ["Sb", 0.875, 0.875, 0.3051], ["Ga", 0.0, 0.0, 0.2615], ["Ga", 0.25, 0.25, 0.2615], ["Ga", 0.0, 0.5, 0.2615], ["Ga", 0.25, 0.75, 0.2615], ["Ga", 0.5, 0.0, 0.2615], ["Ga", 0.75, 0.25, 0.2615], ["Ga", 0.5, 0.5, 0.2615], ["Ga", 0.75, 0.75, 0.2615], ["Sb", 0.125, 0.375, 0.2179], ["Sb", 0.375, 0.125, 0.2179], ["Sb", 0.125, 0.875, 0.2179], ["Sb", 0.375, 0.625, 0.2179], ["Sb", 0.625, 0.375, 0.2179], ["Sb", 0.875, 0.125, 0.2179], ["Sb", 0.625, 0.875, 0.2179], ["Sb", 0.875, 0.625, 0.2179], ["Ga", 0.0, 0.25, 0.1743], ["Ga", 0.25, 0.0, 0.1743], ["Ga", 0.0, 0.75, 0.1743], ["Ga", 0.25, 0.5, 0.1743], ["Ga", 0.5, 0.25, 0.1743], ["Ga", 0.75, 0.0, 0.1743], ["Ga", 0.5, 0.75, 0.1743], ["Ga", 0.75, 0.5, 0.1743], ["Sb", 0.125, 0.125, 0.1307], ["Sb", 0.375, 0.375, 0.1307], ["Sb", 0.125, 0.625, 0.1307], ["Sb", 0.375, 0.875, 0.1307], ["Sb", 0.625, 0.125, 0.1307], ["Sb", 0.875, 0.375, 0.1307], ["Sb", 0.625, 0.625, 0.1307], ["Sb", 0.875, 0.875, 0.1307], ["Ga", 0.0032, 0.9965, 0.0877], ["Ga", 0.2469, 0.2494, 0.0863], ["Ga", 0.9991, 0.4975, 0.0822], ["Ga", 0.252, 0.7479, 0.0869], ["Ga", 0.5005, 0.9999, 0.0868], ["Ga", 0.7511, 0.2517, 0.088], ["Ga", 0.4977, 0.5032, 0.0877], ["Ga", 0.7572, 0.7398, 0.0864], ["Sb", 0.1199, 0.3591, 0.0375], ["Sb", 0.3675, 0.1184, 0.0419], ["Sb", 0.1254, 0.8686, 0.0435], ["Sb", 0.3785, 0.6273, 0.0415], ["Sb", 0.6244, 0.3795, 0.0445], ["Sb", 0.8741, 0.1231, 0.0467], ["Sb", 0.6301, 0.8699, 0.0468], ["Sb", 0.8687, 0.6202, 0.0337], ["Ga", 0.0107, 0.1978, 0.9952], ["Ga", 0.2257, 0.0092, 0.9985], ["Ga", 0.9764, 0.7824, 0.9966], ["Ga", 0.2705, 0.4764, 0.0025], ["Ga", 0.4765, 0.2695, 0.0066], ["Ga", 0.778, 0.9724, 0.0061], ["Ga", 0.5264, 0.7393, 0.0002], ["Ga", 0.6893, 0.529, 0.9933], ["Mg", 0.6948, 0.5465, 0.7425], ["O", 0.2779, 0.7791, 0.4793], ["Ga", 0.383, 0.1225, 0.7781], ["O", 0.4368, 0.4267, 0.8291], ["Mg", 0.8047, 0.7401, 0.6018], ["Ga", 0.3242, 0.296, 0.7348], ["Mg", 0.5039, 0.7754, 0.8497], ["Ga", 0.3007, 0.6022, 0.6409], ["Mg", 0.5839, 0.9452, 0.7852], ["O", 0.4331, 0.9639, 0.5993], ["Ga", 0.5233, 0.0116, 0.5566], ["Ga", 0.9007, 0.2584, 0.6191], ["O", 0.6133, 0.6286, 0.7047], ["O", 0.4923, 0.5123, 0.4863], ["O", 0.3081, 0.3577, 0.5374], ["O", 0.6524, 0.7613, 0.8311], ["O", 0.009, 0.5972, 0.6645], ["Mg", 0.8255, 0.3583, 0.5227], ["O", 0.5031, 0.6731, 0.8977], ["O", 0.2074, 0.7212, 0.6327], ["O", 0.5825, 0.8862, 0.6788], ["O", 0.5732, 0.4807, 0.6445], ["O", 0.4712, 0.017, 0.7526], ["O", 0.7719, 0.2693, 0.6419], ["O", 0.9126, 0.9555, 0.9021], ["O", 0.7535, 0.251, 0.4928], ["Ga", 0.286, 0.9173, 0.572], ["O", 0.2661, 0.1566, 0.742], ["O", 0.0313, 0.7396, 0.8525], ["O", 0.9027, 0.9757, 0.5708], ["O", 0.661, 0.0187, 0.8258], ["O", 0.2415, 0.206, 0.4825], ["O", 0.9548, 0.5119, 0.8421], ["O", 0.4703, 0.8143, 0.9588], ["O", 0.8709, 0.9596, 0.7307], ["O", 0.262, 0.3184, 0.8738], ["Ga", 0.3427, 0.0436, 0.6393], ["Mg", 0.451, 0.6014, 0.7758], ["Ga", 0.1439, 0.1563, 0.6085], ["O", 0.0687, 0.0518, 0.7335], ["Mg", 0.9532, 0.1207, 0.5593], ["O", 0.2107, 0.4765, 0.6365], ["O", 0.4174, 0.4514, 0.9034], ["O", 0.2321, 0.0299, 0.6035], ["O", 0.4195, 0.3153, 0.614], ["O", 0.3957, 0.394, 0.9871], ["Ga", 0.4467, 0.6901, 0.5776], ["O", 0.0705, 0.5397, 0.5781], ["O", 0.5655, 0.6501, 0.5492], ["Mg", 0.5507, 0.8637, 0.6258], ["O", 0.2843, 0.0065, 0.7932], ["O", 0.0841, 0.408, 0.708], ["Mg", 0.5717, 0.7742, 0.7187], ["O", 0.6602, 0.0717, 0.5615], ["Mg", 0.9727, 0.8286, 0.5561], ["Ga", 0.5857, 0.1693, 0.9193], ["O", 0.8245, 0.383, 0.9046], ["O", 0.5324, 0.2647, 0.9557], ["O", 0.8146, 0.4763, 0.7044], ["Mg", 0.6587, 0.7854, 0.5382], ["Ga", 0.3074, 0.6785, 0.7239], ["Mg", 0.3637, 0.1052, 0.4943], ["O", 0.2068, 0.5139, 0.9575], ["Mg", 0.6541, 0.6332, 0.9169], ["O", 0.171, 0.7385, 0.7123], ["O", 0.2308, 0.8095, 0.819], ["Mg", 0.4989, 0.475, 0.7005], ["O", 0.7705, 0.6343, 0.6409], ["Mg", 0.1648, 0.483, 0.749], ["O", 0.3732, 0.5541, 0.5953], ["Mg", 0.8245, 0.8381, 0.7696], ["Mg", 0.029, 0.3827, 0.5775], ["Ga", 0.4886, 0.4482, 0.6042], ["O", 0.4231, 0.7568, 0.7433], ["Ga", 0.1361, 0.6407, 0.9391], ["Mg", 0.5223, 0.0194, 0.7], ["O", 0.9003, 0.2791, 0.5657], ["O", 0.6348, 0.527, 0.8655], ["O", 0.7409, 0.4958, 0.5214], ["Mg", 0.7547, 0.9854, 0.5935], ["O", 0.6173, 0.1201, 0.4574], ["O", 0.4763, 0.1469, 0.5321], ["Mg", 0.7282, 0.9405, 0.6994], ["O", 0.2972, 0.9903, 0.5247], ["Mg", 0.9275, 0.0241, 0.8425], ["O", 0.3659, 0.5916, 0.6869], ["Ga", 0.5918, 0.5179, 0.5251], ["O", 0.274, 0.9555, 0.9541], ["Mg", 0.3965, 0.8717, 0.4975], ["O", 0.697, 0.002, 0.9629], ["O", 0.6763, 0.8583, 0.7498], ["O", 0.6004, 0.3245, 0.6971], ["Mg", 0.7658, 0.1468, 0.6754], ["O", 0.139, 0.8824, 0.5551], ["O", 0.2529, 0.3745, 0.77], ["O", 0.7265, 0.136, 0.9007], ["O", 0.6628, 0.0896, 0.7117], ["Mg", 0.1461, 0.0773, 0.7837], ["Mg", 0.276, 0.659, 0.8191], ["O", 0.2792, 0.9473, 0.6778], ["O", 0.1047, 0.1345, 0.5407], ["Ga", 0.0703, 0.5544, 0.5236], ["O", 0.3796, 0.1927, 0.8265], ["Mg", 0.8676, 0.2355, 0.9082], ["O", 0.2603, 0.68, 0.9136], ["O", 0.0531, 0.9031, 0.6727], ["O", 0.6813, 0.8437, 0.5939], ["O", 0.4198, 0.9901, 0.4629], ["Ga", 0.0811, 0.8408, 0.8171], ["O", 0.3504, 0.395, 0.4495], ["O", 0.6294, 0.4738, 0.9446], ["Ga", 0.9182, 0.5089, 0.7925], ["Ga", 0.0729, 0.5945, 0.8558], ["O", 0.6376, 0.6622, 0.976], ["O", 0.0293, 0.7436, 0.9484], ["Mg", 0.8998, 0.5148, 0.8962], ["O", 0.058, 0.5522, 0.9059], ["Mg", 0.9493, 0.9494, 0.6281], ["Mg", 0.3358, 0.4707, 0.4988], ["O", 0.7853, 0.5722, 0.7883], ["Mg", 0.4268, 0.3094, 0.8664], ["O", 0.6844, 0.8909, 0.8975], ["Ga", 0.4842, 0.5436, 0.8628], ["Ga", 0.0117, 0.9102, 0.7222], ["Mg", 0.6385, 0.1518, 0.5132], ["Mg", 0.7378, 0.6293, 0.8398], ["Mg", 0.676, 0.3984, 0.8942], ["O", 0.4527, 0.8879, 0.8152], ["O", 0.2217, 0.1752, 0.6547], ["O", 0.0246, 0.8175, 0.7649], ["O", 0.956, 0.789, 0.6102], ["Ga", 0.0744, 0.4624, 0.6601], ["O", 0.9433, 0.5444, 0.4887], ["O", 0.9049, 0.1374, 0.7907], ["O", 0.4308, 0.6468, 0.8278], ["O", 0.9007, 0.9085, 0.9825], ["O", 0.8045, 0.0049, 0.6499], ["O", 0.0745, 0.3861, 0.5227], ["Ga", 0.9233, 0.0984, 0.7413], ["Mg", 0.613, 0.6357, 0.6499], ["Ga", 0.9883, 0.2438, 0.819], ["Ga", 0.7749, 0.9982, 0.9176], ["Ga", 0.1784, 0.2745, 0.5266], ["Mg", 0.2332, 0.4733, 0.5722], ["O", 0.1041, 0.0837, 0.9826], ["O", 0.3383, 0.7775, 0.5588], ["O", 0.2688, 0.0449, 0.873], ["O", 0.0373, 0.57, 0.7659], ["Mg", 0.3728, 0.8924, 0.7671], ["O", 0.2082, 0.5359, 0.8456], ["O", 0.9324, 0.1669, 0.9516], ["Mg", 0.4354, 0.2828, 0.5576], ["O", 0.492, 0.0531, 0.9213], ["O", 0.5778, 0.2689, 0.878], ["Mg", 0.9258, 0.7771, 0.8971], ["Mg", 0.6007, 0.2145, 0.7374], ["Mg", 0.6588, 0.1682, 0.8405], ["O", 0.0568, 0.9471, 0.482], ["Mg", 0.8058, 0.2566, 0.7739], ["Mg", 0.0306, 0.7798, 0.4746], ["Ga", 0.2444, 0.1819, 0.8514], ["Ga", 0.3875, 0.7488, 0.9205], ["O", 0.9302, 0.3565, 0.7822], ["Ga", 0.7163, 0.889, 0.8455], ["O", 0.8997, 0.8427, 0.449], ["Mg", 0.485, 0.2651, 0.6638], ["Ga", 0.4906, 0.4148, 0.9467], ["O", 0.0496, 0.7112, 0.5237], ["Mg", 0.0534, 0.6661, 0.6149], ["O", 0.4566, 0.2495, 0.7575], ["Mg", 0.198, 0.0847, 0.6993], ["O", 0.5418, 0.4085, 0.5577], ["O", 0.4919, 0.7177, 0.6257], ["O", 0.368, 0.3536, 0.6896], ["Mg", 0.5735, 0.9214, 0.9377], ["O", 0.5448, 0.4889, 0.7566], ["O", 0.0664, 0.9848, 0.8207], ["O", 0.9278, 0.1853, 0.8607], ["O", 0.8631, 0.2196, 0.7189], ["Mg", 0.7085, 0.3983, 0.6661], ["O", 0.2266, 0.5665, 0.5233], ["Ga", 0.8623, 0.61, 0.6801], ["O", 0.5323, 0.8871, 0.5282], ["O", 0.8223, 0.7246, 0.5466], ["O", 0.7219, 0.7071, 0.48], ["O", 0.9825, 0.377, 0.6323], ["Mg", 0.5295, 0.3633, 0.7898], ["O", 0.8923, 0.716, 0.7173], ["O", 0.8113, 0.6546, 0.8937], ["O", 0.8522, 0.8863, 0.8237], ["O", 0.1684, 0.2949, 0.5892], ["Ga", 0.3184, 0.9267, 0.8388], ["Ga", 0.1436, 0.9984, 0.5201], ["Mg", 0.9347, 0.3674, 0.7188], ["Ga", 0.0314, 0.6886, 0.7345], ["Mg", 0.2752, 0.4025, 0.8221], ["Ga", 0.1854, 0.8313, 0.6678], ["O", 0.4511, 0.1121, 0.664], ["Mg", 0.9913, 0.0148, 0.949], ["O", 0.3878, 0.8698, 0.8867], ["O", 0.6601, 0.2586, 0.7912], ["O", 0.2818, 0.5958, 0.7662], ["Ga", 0.352, 0.999, 0.9146], ["O", 0.1033, 0.6586, 0.4463], ["Mg", 0.212, 0.7301, 0.5271], ["O", 0.1333, 0.2099, 0.8163], ["Ga", 0.8179, 0.6229, 0.5085], ["Mg", 0.2466, 0.4688, 0.9028], ["O", 0.9949, 0.1334, 0.6173], ["Mg", 0.275, 0.3251, 0.6423]]}, "definitions": "The barrier for holes is the channel's valence edge less the insulator's, and that for electrons is the insulator's conduction edge less the channel's. By our own rule, the glass's valence edge passes over one filled level for every 20 anions, which in oxides usually puts it 0.2 to 0.7 eV under the highest, and with nitrogen can put it further. Its conduction edge passes over up to as many empty levels that are spread over fewer than ten atoms.", "run_times": ["r²SCAN and HSE06 on the channel's crystal in our DFT code (8 atoms): 64 s on 16 vCPUs (AMD EPYC).", "melt, quench and vibrations of the glass with PET-MAD, 6 runs (132 atoms): 2,598 to 3,046 s each on 4 vCPUs (AMD EPYC).", "r²SCAN relaxation of the glass in our DFT code, 6 runs (132 atoms): 172 to 951 s each on 16 vCPUs (AMD EPYC, Intel Xeon).", "levels of the glass in our DFT code, once with HSE06 and twice with dielectric-dependent PBE0, 6 runs (132 atoms): 370 to 1,791 s each on 16 vCPUs (AMD EPYC, Intel Xeon).", "melt and quench of the insulator on the channel with PET-MAD, 10 runs (298 atoms): 902 to 1,756 s each on 16 vCPUs (AMD EPYC, Intel Xeon).", "r²SCAN relaxation of the stack in our DFT code, 10 runs (298 atoms): 430 to 1,107 s each on 16 vCPUs (AMD EPYC, Intel Xeon)."]}